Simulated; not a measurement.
{"fragment": "CH3CH(CH)NCHCNC(CH3)CH3", "formula": "C8H12N2", "face": "CoSi₂(110)", "about": "Part of a network of reactions for the thermal atomic layer deposition of CoSi2 on itself. The slab was cut from the crystal at rev-vdW-DF2's lattice (a = 5.349 Å), and is 7.6 Å thick, with its lowest 60% of atoms held and Co and Si outermost. In rev-vdW-DF2 its surface energy is 16% above that of the lowest face that was tried, (111), at chemical potentials midway between those of the film's equilibria with its two neighbouring solids. In rev-vdW-DF2's tests of this slab with Cl, CO and an adatom, a finer k-mesh than the energies' moved an energy of adsorption by up to 0.03 eV (1.8%), a wider cell (where the site was the same) by 0.02 eV (1.3%), and more held layers by 0.03 eV (1.8%), where the percentages are of those energies' mean size.", "method": "Plane-wave PAW DFT. rev-vdW-DF2 made the structures and vibrations, from starts that learned potentials proposed, and r²SCAN+rVV10, optB88-vdW and RPBE are single points on those structures. optB88-vdW is close kin to rev-vdW-DF2, so their agreement shows little, and RPBE has no dispersion, so it binds large fragments too weakly. A star marks what is adsorbed. Each fragment is alone in its cell on a clean face, where a film that grows is crowded and rough. Energies are electronic, with no zero-point energy unless they say so. The slab is Co40Si80, with its lowest 72 atoms held, in a cell of 1.62 nm² by 25 Å, with a dipole correction. Its k-mesh is 2×2 shifted for structures and 2×2 shifted for energies, which are extrapolated from a Gaussian smearing of 0.2 eV. Each energy had a search for lower electronic states. rev-vdW-DF2's also tested for a magnet, and the other methods have spin only where it found one. Free molecules and solids were relaxed in rev-vdW-DF2 too, in cells and meshes of their own, and each method has one cutoff for them and the slab. Atoms count as bonded within 1.22 times the sum of their covalent radii plus 0.1 Å, and hollows of different stacking aren't told apart. Wavenumbers are with the slab held still, so by the reduced mass the stretch of a bond to one of its atoms is too low, by up to about half where that atom is much the lighter.", "search": "The learned potential PET-MAD relaxed 112 starts, which were made by docking it at random sites. It then tried 96 changes to the lowest. Another learned potential relaxed 144 more starts. DFT relaxed 4 of the proposed structures.", "known_errors": ["Against 9 binding energies of H, O and small molecules on Ru, Rh and Ir, derived from measurements, the mean absolute error was 0.33 eV (29% of the mean size) in rev-vdW-DF2, 0.49 (43%) in r²SCAN+rVV10, 0.33 (29%) in optB88-vdW and 0.29 (25%) in RPBE. In rev-vdW-DF2, all of them were too strong. RPBE's error is mostly that of NH₃ and two alkanes, which it binds too weakly or not at all. In rev-vdW-DF2, 7 differences between them of over 0.2 eV (0.61 on average) were 25% off, and 100% had the right sign. So rev-vdW-DF2 missed our pass mark (0.2 eV and 25%, with differences under 50% off and 85% right in sign). Trends between faces are barely tested. No measured case had a halogen, a precursor or a large ligand, or was on Mo or a compound.", "A random 75 early fragments were searched again, about three times as hard and from another seed. In rev-vdW-DF2 that found a state over 0.1 eV lower (3% of a mean formation energy) in 6 of them, by at most 0.8 eV. The larger ones among them had had about 50 to 65 starts on PET-MAD, where later ones have 112."], "first_starts_that_became_something_else_on_PET-MAD": {"CH3C(CH2)NCHCNC(CH3)CH3*": 4, "cyclo[C(NC(CH3)2)CHCH(CH3)NCH]*": 2, "cyclo[CH(CH3)CHN(CHCNC(CH3)2)]*": 2, "CH3CH(CH)NCCNC(CH3)CH3* + H*": 2, "others": 5}, "formation_energy_eV": {"reaction": "8 CH4(g) + 2 NH3(g) → CH3CH(CH)NCHCNC(CH3)CH3* + 13 H2(g)", "rev-vdW-DF2": 7.17, "r²SCAN+rVV10": 7.96, "optB88-vdW": 7.04, "RPBE": 10.41, "range": "3.37 eV, 41% of their mean size (0.92 eV without RPBE)", "signs": "agree"}, "in_rev-vdW-DF2": {"bonded": "C to 1 Co and 1 Si; N to 1 Co and 1 Si; C to 1 Si; N to 1 Co", "bonds_to_the_slab_Å": {"C1–Si(s)": [1.85], "C1–Co(s)": [2.04], "N9–Si(s)": [1.83], "N9–Co(s)": [2.18], "C12–Si(s)": [1.9], "N13–Co(s)": [1.96]}, "own_bonds_Å": {"C1–C3": 1.52, "C3–C5": 1.53, "C3–N9": 1.51, "N9–C10": 1.4, "C10–C12": 1.37, "C12–N13": 1.41, "N13–C14": 1.29, "C14–C15": 1.49, "C14–C19": 1.5}, "bader_charge_e": -2.16, "bader_charges_e": {"C1": -0.9, "C3": 0.32, "C5": 0.01, "N9": -1.37, "C10": 0.36, "C12": -0.31, "N13": -1.19, "C14": 0.64, "C15": 0.01, "C19": 0.01}, "work_function_eV": {"clean": 5.1, "with_it": 3.97}, "d_band_centre_of_the_bonded_atoms_when_clean_eV": -1.15, "largest_move_of_a_slab_atom_Å": 0.24, "poses_and_their_eV_above_it_on_the_structures_mesh": [["C to 1 Co and 1 Si; N to 1 Co and 1 Si; C to 1 Si; N to 1 Co", 0.0], ["C to 1 Co and 1 Si; N to 1 Co and 1 Si; C to 1 Si; N to 1 Co", 0.13], ["C to 1 Co and 1 Si; N to 1 Co and 1 Si; C to 1 Si; N to 1 Co", 0.15], ["C to 1 Co and 1 Si (×2); N to 1 Si (×2); C to 1 Si", 0.19]], "structure_Å": "C1 0.00 0.00 1.46; H2 -0.98 0.12 1.93; C3 1.11 -0.49 2.37; H4 0.70 -1.27 3.03; C5 1.83 0.55 3.22; H6 2.28 1.33 2.58; H7 2.63 0.08 3.83; H8 1.11 1.03 3.90; N9 2.06 -1.23 1.44; C10 2.79 -2.27 2.01; H11 2.30 -2.81 2.83; C12 4.02 -2.66 1.55; N13 4.64 -3.86 1.98; C14 5.11 -4.10 3.16; C15 5.79 -5.40 3.43; H16 6.88 -5.24 3.48; H17 5.59 -6.13 2.64; H18 5.48 -5.81 4.41; C19 5.05 -3.09 4.27; H20 6.03 -3.07 4.79; H21 4.81 -2.09 3.91; H22 4.30 -3.39 5.03; Co(s) 0.35 -1.49 0.11; Si(s) 0.50 1.05 0.02; Si(s) 2.58 -0.40 -0.10; Si(s) 4.88 -2.03 -0.02; Co(s) 4.75 -4.52 0.15"}, "run_times": ["a search for a fragment's poses with the learned potential PET-MAD (142 atoms): 2,331 s on 16 vCPUs (Intel Xeon).", "relaxations with a learned potential, and not DFT (142 atoms): 43 s on one shared H100.", "rev-vdW-DF2 relaxation of a slab, 5 runs (120 to 142 atoms): 55 to 313 s each on 16 vCPUs (AMD EPYC).", "rev-vdW-DF2 single point on a slab, with a search for lower electronic states, 3 runs (120 to 142 atoms): 35 to 497 s each on 16 vCPUs (AMD EPYC).", "r²SCAN+rVV10 single point on a slab, with a search for lower electronic states, 2 runs (120 to 142 atoms): 196 to 339 s each on 16 vCPUs (AMD EPYC, Intel Xeon).", "optB88-vdW single point on a slab, with a search for lower electronic states, 2 runs (120 to 142 atoms): 43 to 44 s each on 16 vCPUs (AMD EPYC).", "RPBE single point on a slab, with a search for lower electronic states, 2 runs (120 to 142 atoms): 32 to 92 s each on 16 vCPUs (AMD EPYC, Intel Xeon).", "rev-vdW-DF2 force constants of an adsorbate by finite differences in the DFT code, 4 runs (142 atoms): 838 to 1,610 s each on 16 vCPUs (AMD EPYC, Intel Xeon)."]}